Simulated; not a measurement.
{"formula": "La2Y3Se4", "space_group": "Immm", "property": "band gap", "method": {"name": "HSE06, without phonons or spin–orbit coupling", "program": "dft", "known_error": "In our tests HSE06 left no gap in two magnets that are measured to have one of about 1 eV or more."}, "notes": ["The calculation keeps the crystal's symmetry, so it could miss a gap that needs orbitals or charges to order, or atoms to pair."], "caution": "The crystal's structure or ground state is in some doubt; see the notes after the results.", "values": {"band_gap_eV": 0.0, "sizes_of_the_largest_moments_within_atomic_spheres_μB": {"Y": 0.15, "La": 0.14}}, "structure": {"cell": {"a": 4.015, "b": 5.937, "c": 20.46}, "sites": [["La", "4i", 0, 0, 0.41], ["Y", "2a", 0, 0, 0], ["Y", "4i", 0, 0, 0.198], ["Se", "4j", 0.5, 0, 0.1005], ["Se", "4j", 0.5, 0, 0.298]], "relaxed_in": "r²SCAN+rVV10", "starting_structure": "a calculated one from the Alexandria database"}, "ground_state": {"method": "r²SCAN+rVV10", "program": "dft", "energy_above_hull_meV_per_atom": 96, "band_gap_eV": 0.0, "magnetic_order": "ferromagnetic", "kind_of_order_is_decided_in_this_method": false}, "notes_on_the_results": {"notes": ["Neither spin has a gap at the Fermi level in HSE06.", "The remaining notes are on the crystal's structure and ground state.", "The magnetic order is undecided, since the lowest states are too close to rank with confidence. DFT often gives a metal weak moments that the real one lacks, so this one's may not be real."]}, "run_times": {"this_property": ["HSE06 single point with band energies (9 atoms, 64 k-points, bands at 12 k-points, spin-polarised): 69 s on 16 vCPUs (AMD EPYC)."]}}